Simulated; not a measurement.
{"formula": "LaAu6Al", "space_group": "P4/mmm", "property": "Bader charges", "method": {"name": "r²SCAN, with Bader's analysis of the density", "program": "our DFT code", "known_error": "In our tests on over 100 crystals, our DFT code's and VASP's mean charges of an element differed by 0.01 e in the median, and by about 0.3 e at most, in perchlorates, where our DFT code's match a calculation with all the electrons."}, "notes": ["A Bader charge is not an oxidation state: in a salt it's usually smaller, and in an alloy it also counts how the atoms share the space.", "Our own script averages the atoms' charges, and gives any maximum of the density on a bond between two like atoms of a non-metal or metalloid to those atoms.", "Electrons between the atoms, as in an electride, count as an atom's unless the density has a maximum there.", "The values leave out spin–orbit coupling."], "structure": {"cell": {"a": 4.135, "c": 9.665}, "sites": [["La", "1a", 0, 0, 0], ["Au", "2h", 0.5, 0.5, 0.1382], ["Au", "4i", 0, 0.5, 0.3388], ["Al", "1b", 0, 0, 0.5]], "relaxed_in": "r²SCAN", "starting_structure": "a calculated one from the Alexandria database"}, "values": {"mean_charges_e": {"La": 1.74, "Au": -0.64, "Al": 2.08}, "mean_basin_volumes_Å3": {"La": 22.0, "Au": 23.0, "Al": 5.5}}, "ground_state": {"method": "r²SCAN", "program": "our DFT code", "energy_above_hull_meV_per_atom": 73, "magnetic_order": "none"}, "run_times": {"this_property": ["Our DFT code, r²SCAN single point with Bader charges (8 atoms, 576 k-points): 18 s on 4 vCPUs (AMD EPYC)."]}}